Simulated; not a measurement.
{"formula": "C13H16N4O7", "space_group": "P-1", "property": "spin–orbit splittings at the band edges", "method": {"name": "r²SCAN with spin–orbit coupling", "program": "dft", "known_error": "In our tests on 11 semiconductors with no atom heavier than tellurium, r²SCAN's split-off energies were typically 5% under the measured ones (in Carrier and Wei, arXiv:cond-mat/0403409), while its gaps are usually too narrow, and its spin splittings have had only one test against measurement (Sakano et al., arXiv:1205.3005)."}, "notes": ["The bands, and so the gap, were made self-consistent with spin–orbit coupling, with no atom moved.", "The crystal has an inversion, which with time reversal keeps every level twofold, so no band's spins are split.", "Coordinates of k are in the reciprocal axes of the conventional cell.", "The remaining notes are on the crystal's structure and ground state.", "In a crystal of molecules, the gap in r²SCAN+rVV10 was typically 35 to 45% narrower than by G₀W₀ in our tests."], "structure": {"cell": {"a": 6.59, "b": 7.768, "c": 14.313, "alpha": 83.39, "beta": 88.45, "gamma": 76.98}, "sites": [["C", "2i", 0.0408, 0.1564, 0.2449], ["C", "2i", 0.1371, 0.1449, 0.4045], ["C", "2i", 0.1425, 0.2348, 0.4839], ["C", "2i", 0.149, 0.365, 0.6598], ["C", "2i", 0.2036, 0.6719, 0.0222], ["C", "2i", 0.2109, 0.7673, 0.0978], ["C", "2i", 0.2266, 0.1316, 0.564], ["C", "2i", 0.2634, 0.3814, 0.9557], ["C", "2i", 0.2667, 0.4874, 0.0366], ["C", "2i", 0.282, 0.6755, 0.1838], ["C", "2i", 0.2961, 0.8794, 0.4813], ["C", "2i", 0.3463, 0.4902, 0.1907], ["C", "2i", 0.4366, 0.3871, 0.2817], ["H", "2i", -0.0179, 0.3916, 0.6458], ["H", "2i", 0.0379, 0.953, 0.7403], ["H", "2i", 0.0467, 0.7395, 0.8051], ["H", "2i", 0.0816, 0.3758, 0.4809], ["H", "2i", 0.1544, 0.7374, 0.9531], ["H", "2i", 0.1654, 0.9114, 0.089], ["H", "2i", 0.1993, 0.1084, 0.2204], ["H", "2i", 0.177, 0.3789, 0.7327], ["H", "2i", 0.2236, 0.4537, 0.6133], ["H", "2i", 0.2932, 0.7446, 0.2444], ["H", "2i", 0.3306, 0.1365, 0.9245], ["H", "2i", 0.3749, 0.8768, 0.6245], ["H", "2i", 0.3739, 0.6469, 0.4247], ["H", "2i", 0.4052, 0.9199, 0.8093], ["H", "2i", 0.4514, 0.6396, 0.5441], ["H", "2i", 0.4966, 0.8778, 0.9073], ["O", "2i", 0.0471, 0.2429, 0.3287], ["O", "2i", 0.2175, 0.4508, 0.8762], ["O", "2i", 0.2429, 0.1823, 0.6476], ["O", "2i", 0.3163, 0.2077, 0.9802], ["O", "2i", 0.3936, 0.9668, 0.8701], ["O", "2i", 0.418, 0.4697, 0.3531], ["O", "2i", 0.4741, 0.7748, 0.7182], ["N", "2i", 0.211, 0.9719, 0.4022], ["N", "2i", 0.3054, 0.9553, 0.5618], ["N", "2i", 0.3381, 0.3979, 0.1186], ["N", "2i", 0.3739, 0.7065, 0.4844]], "relaxed_in": "r²SCAN+rVV10", "starting_structure": "a measured one from the Crystallography Open Database"}, "values": {"r²SCAN_gap_without_the_coupling_eV": 3.36, "r²SCAN_gap_with_the_coupling_eV": 3.36, "valence_top_at": "near k = (−0.08, 0.17, 0.04)", "conduction_bottom_at": "zone-boundary point k = (0.5, 0.5, 0)", "valence_spin_splitting_meV": 0, "valence_spin_splitting_coefficient_α_eV_Å": 0, "conduction_spin_splitting_meV": 0, "conduction_spin_splitting_coefficient_α_eV_Å": 0}, "ground_state": {"method": "r²SCAN+rVV10", "program": "dft", "energy_above_hull_meV_per_atom": 194, "magnetic_order": "none"}, "notes_on_the_results": {"notes": ["Without the coupling, neither edge is a threefold level that lies clear of the other bands, so no split-off energy is given.", "The remaining notes are on the crystal's structure and ground state.", "Its volume ends 5% smaller than in the measured structure from which it began. The calculation leaves out thermal and zero-point expansion."]}, "run_times": {"this_property": ["r²SCAN single point, 2 runs (80 atoms): 17 s (18 k-points) and 29 s (60 k-points) on 16 vCPUs.", "r²SCAN single point with band energies, 2 runs (80 atoms, 18 k-points): 52 s (bands at 71 k-points) and 54 s (bands at 52 k-points) on 16 vCPUs (Intel Xeon).", "r²SCAN+SOC single point with band energies (80 atoms, 18 k-points, with a search for the band edges over many further k-points): 39 s on 16 vCPUs (Intel Xeon).", "Together these used 51 vCPU-minutes."]}}